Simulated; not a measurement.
{"material": "AlN with Mg on 8.33% of the cation sites and Ti on 8.33% of the cation sites, stress-free", "series": ["AlN with n Mg on cation sites and n Ti on cation sites, in a cell of 48 formula units, stress-free: the number n changes", "Wurtzites with 4 Mg on cation sites and 4 Ti on cation sites, in a cell of 48 formula units, stress-free: the host changes", "AlN with 4 X on cation sites and 4 Ti on cation sites, in a cell of 48 formula units, stress-free: the element X changes", "AlN with 4 Mg on cation sites and 4 X on cation sites, in a cell of 48 formula units, stress-free: the element X changes"], "method": "Plane-wave PAW DFT in our DFT code, with static nuclei, in a neutral periodic cell of 48 formula units, Al40Mg4Ti4N48. Structures were searched with the learned potential PET-MAD, which also proposed the steps, and relaxed on r²SCAN+rVV10's forces at the k-point (¼, ¼, ¼). Values in r²SCAN, PBEsol and LDA are each relaxed again in that functional, on its own lattice, and HSE06's are single points on the r²SCAN+rVV10 structures. Energies, gaps and charges are taken on four k-points that include Γ, after a search for lower electronic states, which also tries spin in the main method, and in the others if the gap is narrow. A gap is between the last filled and the first empty level there, a defect's included. The smooth cutoff is centred at 570 eV, or 510 eV in HSE06. The cell's size and c/a are free, and it keeps its hexagonal or cubic shape. The cations are in one fixed quasi-random arrangement. Coordinations are Hoppe's effective ones, with their weighted bond lengths. The layered structure is the wurtzite's own cell, relaxed with each column's mean buckling held at zero, so it needn't be a minimum. Rock salt and zinc blende have a quasi-random arrangement of their own. Two cells' levels are lined up by the mean electrostatic potential at their N atoms. There is no vibrational, surface or interface energy.", "known_errors": ["The checks against measurements give mean differences, for r²SCAN+rVV10 unless another method is named. Our marks were set beforehand. A value's is in brackets, and changes between compositions or stresses have to be within 50% of their size, with 80% going the right way.", "The lattice constant a, against AlScN and GaScN films: 0.8% off on 13 values (mark 1%); the changes are 31% off; 9 of 9 go the right way. This met our marks.", "The ratio c/a, against AlScN, AlBN, GaScN and ZnMgO films: 0.9% off on 20 values (mark 1.5%); the changes are 33% off; 12 of 12 go the right way. This met our marks.", "The HSE06 gap, against AlScN, AlBN, AlYN and ZnMgO films: 12% off on 13 values (mark 10%); the changes are 39% off; 7 of 8 go the right way. This missed our marks.", "The dopant's share past which rock salt is lower than wurtzite, against where it first appears in films: 33% off on 4 values (mark 25%). This missed our marks. It's 49% against 35 to 40% in AlScN, 37% against 58% in ZnMgO, and 19% against 30% in AlCrN.", "Other dopants weren't checked, nor the effects of vacancies or strain.", "VASP's r²SCAN+rVV10 differs by 1% on 7 energies (of 339 meV per formula unit on average).", "In undoped crystals, on 33 energies (of 350 meV per formula unit on average), the differences from the RPA are 3% for r²SCAN+rVV10, 5% for r²SCAN, 9% for PBEsol, 6% for LDA and 4% for HSE06.", "A doped cell's stress-free phases are searched twice, the second time harder. So a lower form may remain.", "Another quasi-random arrangement of the dopants changed 36 energies between phases by 5% on average, and 27 meV per formula unit at most."], "energy_over_the_wurtzite_phase_meV_per_formula_unit": {"layered hexagonal (held flat)": {"r²SCAN+rVV10": 131.6, "r²SCAN": 142.3, "PBEsol": 101.3, "LDA": 93.2, "HSE06": 132.1, "methods_agree_on_the_sign": "yes"}, "rock salt": {"r²SCAN+rVV10": 187.9, "r²SCAN": 230.8, "PBEsol": 106.5, "LDA": 85.8, "HSE06": 186.3, "methods_agree_on_the_sign": "yes"}, "zinc blende": {"r²SCAN+rVV10": 43.5, "r²SCAN": 43.5, "PBEsol": 39.9, "LDA": 40.7, "HSE06": 46.9, "methods_agree_on_the_sign": "yes"}}, "lowest_of_these": {"r²SCAN+rVV10": "wurtzite", "r²SCAN": "wurtzite", "PBEsol": "wurtzite", "LDA": "wurtzite", "HSE06": "wurtzite"}, "changes": {"from": "AlN, stress-free", "the layered hexagonal (held flat) phase's energy over the wurtzite phase's, in meV per formula unit": {"r²SCAN+rVV10": -85.8, "r²SCAN": -85.1, "PBEsol": -83.4, "LDA": -88.0, "HSE06": -83.8, "methods_agree_on_the_sign": "yes"}, "the rock salt phase's energy over the wurtzite phase's, in meV per formula unit": {"r²SCAN+rVV10": -113.0, "r²SCAN": -111.4, "PBEsol": -102.2, "LDA": -108.2, "HSE06": -104.1, "methods_agree_on_the_sign": "yes"}, "the zinc blende phase's energy over the wurtzite phase's, in meV per formula unit": {"r²SCAN+rVV10": -4.4, "r²SCAN": -4.8, "PBEsol": -4.6, "LDA": -4.4, "HSE06": -5.4, "methods_agree_on_the_sign": "yes"}, "the wurtzite phase's gap, in eV": {"r²SCAN+rVV10": -2.61, "r²SCAN": -2.62, "PBEsol": -2.13, "LDA": -2.45, "HSE06": -2.42, "methods_agree_on_the_sign": "yes"}, "the wurtzite phase's last filled and first empty levels, in eV": {"HSE06": [0.49, -1.93]}}, "phases": {"wurtzite": {"search": "PET-MAD relaxed 51 starts, of which 51 kept this phase, and r²SCAN+rVV10 refined 2.", "r²SCAN+rVV10": {"a_A": 3.147, "c_A": 4.979, "c_over_a": 1.582, "mean_u": 0.3849, "least_and_most_buckling_of_a_column_A": [0.44, 0.63], "volume_per_cation_site_A3": 21.35, "by_element": {"Al": {"coordination": 4.0, "bond_A": 1.891, "bader_charge_e": 2.5}, "Mg": {"coordination": 4.0, "bond_A": 2.043, "bader_charge_e": 1.69}, "Ti": {"coordination": 3.9, "bond_A": 1.923, "bader_charge_e": 2.05}, "N": {"coordination": 3.9, "bond_A": 1.902, "bader_charge_e": -2.39}}}, "r²SCAN": {"a_A": 3.151, "c_A": 4.987}, "PBEsol": {"a_A": 3.156, "c_A": 4.984}, "LDA": {"a_A": 3.131, "c_A": 4.941}, "gap_eV": {"r²SCAN+rVV10": 2.28, "r²SCAN": 2.28, "PBEsol": 1.98, "LDA": 1.97, "HSE06": 3.21}}, "layered hexagonal (held flat)": {"r²SCAN+rVV10": {"a_A": 3.325, "c_A": 4.165, "c_over_a": 1.252, "mean_u": 0.5, "least_and_most_buckling_of_a_column_A": [0.0, 0.0], "volume_per_cation_site_A3": 19.95, "by_element": {"Al": {"coordination": 4.7, "bond_A": 1.95, "bader_charge_e": 2.52}, "Mg": {"coordination": 4.9, "bond_A": 2.067, "bader_charge_e": 1.71}, "Ti": {"coordination": 4.8, "bond_A": 1.977, "bader_charge_e": 2.07}, "N": {"coordination": 4.7, "bond_A": 1.96, "bader_charge_e": -2.42}}}, "r²SCAN": {"a_A": 3.329, "c_A": 4.171}, "PBEsol": {"a_A": 3.336, "c_A": 4.169}, "LDA": {"a_A": 3.31, "c_A": 4.128}, "gap_eV": {"r²SCAN+rVV10": 1.56, "r²SCAN": 1.56, "PBEsol": 1.28, "LDA": 1.25, "HSE06": 2.49}, "last_filled_and_first_empty_levels'_shifts_from_the_wurtzite_phase_eV": {"HSE06": [0.84, 0.13]}}, "rock salt": {"search": "PET-MAD relaxed 51 starts, of which 51 kept this phase, and r²SCAN+rVV10 refined 2.", "r²SCAN+rVV10": {"a_A": 4.077, "volume_per_cation_site_A3": 16.94, "by_element": {"Al": {"coordination": 6.0, "bond_A": 2.028, "bader_charge_e": 2.54}, "Ti": {"coordination": 5.9, "bond_A": 2.045, "bader_charge_e": 2.11}, "Mg": {"coordination": 6.0, "bond_A": 2.111, "bader_charge_e": 1.71}, "N": {"coordination": 5.9, "bond_A": 2.035, "bader_charge_e": -2.44}}}, "r²SCAN": {"a_A": 4.082}, "PBEsol": {"a_A": 4.085}, "LDA": {"a_A": 4.05}, "gap_eV": {"r²SCAN+rVV10": 1.56, "r²SCAN": 1.57, "PBEsol": 1.23, "LDA": 1.2, "HSE06": 2.41}, "last_filled_and_first_empty_levels'_shifts_from_the_wurtzite_phase_eV": {"HSE06": [0.54, -0.25]}}, "zinc blende": {"search": "PET-MAD relaxed 51 starts, of which 51 kept this phase, and r²SCAN+rVV10 refined 2.", "r²SCAN+rVV10": {"a_A": 4.41, "volume_per_cation_site_A3": 21.44, "by_element": {"Al": {"coordination": 4.0, "bond_A": 1.894, "bader_charge_e": 2.49}, "Ti": {"coordination": 4.0, "bond_A": 1.916, "bader_charge_e": 2.02}, "Mg": {"coordination": 4.0, "bond_A": 2.041, "bader_charge_e": 1.69}, "N": {"coordination": 3.9, "bond_A": 1.904, "bader_charge_e": -2.38}}}, "r²SCAN": {"a_A": 4.415}, "PBEsol": {"a_A": 4.419}, "LDA": {"a_A": 4.383}, "gap_eV": {"r²SCAN+rVV10": 2.17, "r²SCAN": 2.19, "PBEsol": 1.81, "LDA": 1.81, "HSE06": 3.01}, "last_filled_and_first_empty_levels'_shifts_from_the_wurtzite_phase_eV": {"HSE06": [0.21, 0.02]}}}, "r²SCAN+rVV10_structure_of_the_wurtzite_phase": {"cell_A": [[9.441, 0.0, 0.0], [0.0, 10.902, 0.0], [0.0, 0.0, 9.958]], "fractional_positions": {"Al": "0.9995 0.9992 0.9990; 0.1668 0.2478 0.9981; 0.0026 0.1638 0.2511; 0.1639 0.4101 0.2509; 0.9999 0.9990 0.5020; 0.1663 0.2464 0.5027; 0.9992 0.1661 0.7505; 0.1641 0.4129 0.7494; 0.0027 0.5005 0.9954; 0.1642 0.7523 0.9972; 0.0003 0.6680 0.2543; 0.1645 0.9217 0.2519; 0.9985 0.5011 0.5055; 0.1602 0.7557 0.5039; 0.9999 0.6682 0.7500; 0.1652 0.9185 0.7520; 0.3334 0.9988 0.9973; 0.5009 0.2506 0.9994; 0.3328 0.1671 0.2500; 0.4995 0.4088 0.2499; 0.4996 0.2450 0.5029; 0.3346 0.1626 0.7515; 0.3324 0.4969 0.0023; 0.4993 0.7517 0.9940; 0.5025 0.9255 0.2541; 0.5036 0.7562 0.5037; 0.4991 0.9175 0.7513; 0.8324 0.2493 0.9948; 0.6648 0.1628 0.2526; 0.6679 0.9989 0.5026; 0.8335 0.2458 0.5029; 0.6653 0.1664 0.7505; 0.8341 0.4170 0.7517; 0.6645 0.4994 0.9932; 0.8368 0.7517 0.9952; 0.8336 0.9224 0.2535; 0.6696 0.4997 0.5054; 0.8366 0.7530 0.5039; 0.6699 0.6690 0.7497; 0.8357 0.9172 0.7512", "Mg": "0.3323 0.0013 0.5002; 0.5012 0.4130 0.7487; 0.3325 0.6696 0.7526; 0.6674 0.0007 0.9956", "Ti": "0.3305 0.6688 0.2377; 0.3311 0.4980 0.4948; 0.8355 0.4142 0.2460; 0.6693 0.6697 0.2470", "N": "0.9989 0.0014 0.1907; 0.1643 0.2491 0.1895; 0.9992 0.1662 0.4413; 0.1575 0.4144 0.4402; 0.9994 0.0028 0.6918; 0.1654 0.2481 0.6932; 0.9994 0.1670 0.9420; 0.1671 0.4156 0.9422; 0.0038 0.5019 0.1907; 0.1604 0.7528 0.1920; 0.9983 0.6639 0.4424; 0.1540 0.9126 0.4366; 0.0000 0.4994 0.6943; 0.1549 0.7562 0.6904; 0.0011 0.6647 0.9428; 0.1650 0.9169 0.9452; 0.3327 0.0004 0.1928; 0.5016 0.2472 0.1923; 0.3318 0.1805 0.4357; 0.5077 0.4157 0.4414; 0.3310 0.9981 0.7044; 0.4990 0.2371 0.6880; 0.3334 0.1676 0.9447; 0.4975 0.4186 0.9562; 0.3310 0.4940 0.2011; 0.5025 0.7555 0.1915; 0.3327 0.6728 0.4358; 0.5111 0.9129 0.4392; 0.3204 0.4947 0.6769; 0.5120 0.7534 0.6890; 0.3313 0.6640 0.9666; 0.4899 0.9105 0.9399; 0.6692 0.0008 0.2014; 0.8343 0.2477 0.1914; 0.6687 0.1670 0.4427; 0.8346 0.4153 0.4391; 0.6697 0.9999 0.6945; 0.8344 0.2520 0.6920; 0.6669 0.1797 0.9378; 0.8351 0.4186 0.9462; 0.6640 0.4987 0.1914; 0.8377 0.7521 0.1918; 0.6696 0.6653 0.4384; 0.8347 0.9161 0.4439; 0.6792 0.5061 0.6904; 0.8350 0.7504 0.6923; 0.6681 0.6668 0.9459; 0.8456 0.9107 0.9382"}}, "run_times": ["one phase's search with PET-MAD, and its r²SCAN+rVV10 relaxations in our DFT code, 2 runs (96 atoms): 142 to 218 s each on 4 vCPUs (AMD EPYC).", "one phase's search with PET-MAD, and its r²SCAN+rVV10 relaxations in our DFT code, 4 runs (96 atoms): 101 to 176 s each on 8 vCPUs (AMD EPYC).", "one route's r²SCAN+rVV10 relaxations and elastic bands in our DFT code, with starts and steps from PET-MAD (96 atoms): 665 s on 8 vCPUs (AMD EPYC).", "r²SCAN+rVV10 single points in our DFT code, with a search for lower electronic states and Bader charges (96 atoms): 218 s on 16 vCPUs (AMD EPYC).", "the phases, bands and saddle relaxed again in r²SCAN, in our DFT code, with steps from PET-MAD (96 atoms): 423 s on 8 vCPUs (AMD EPYC).", "r²SCAN single points in our DFT code, with a search for lower electronic states (96 atoms): 173 s on 16 vCPUs (AMD EPYC).", "the phases, bands and saddle relaxed again in PBEsol, in our DFT code, with steps from PET-MAD (96 atoms): 462 s on 8 vCPUs (AMD EPYC).", "PBEsol single points in our DFT code, with a search for lower electronic states (96 atoms): 46 s on 16 vCPUs (AMD EPYC).", "the phases, bands and saddle relaxed again in LDA, in our DFT code, with steps from PET-MAD (96 atoms): 387 s on 8 vCPUs (AMD EPYC).", "LDA single points in our DFT code, with a search for lower electronic states (96 atoms): 39 s on 16 vCPUs (AMD EPYC).", "HSE06 single points in our DFT code, with a search for lower electronic states (96 atoms): 33 s on one H200."]}